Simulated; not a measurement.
{"step": "Mo(NH3)P(PF3)4* → MoP(PF3)4* + NH3*", "face": "β-Mo₂N(001)", "about": "Part of a network of reactions for the thermal atomic layer deposition of Mo2N on itself. The slab was cut from the crystal at rev-vdW-DF2's lattice (a = 4.244, c = 7.987 Å), and is 10.3 Å thick, with its lowest 67% of atoms held and Mo and N outermost. In rev-vdW-DF2 it had the lowest surface energy of 12 endings with the film's own formula, of 8 low-index faces that aren't polar, each in its smallest cell. In rev-vdW-DF2's tests of this slab with Cl, CO and an adatom, a finer k-mesh than the energies' moved an energy of adsorption by up to 0.03 eV (1.3%), a wider cell (where the site was the same) by 0.01 eV (0.4%), and more held layers by 0.01 eV (0.6%), where the percentages are of those energies' mean size. In rev-vdW-DF2 3.5% of the bulk crystal's phonon modes are imaginary, down to 125i cm⁻¹, so it may distort, though this slab didn't. By that functional's static energies this ending would take up more N wherever the film is stable, so a lone fragment here binds to a face that would probably be partly covered. Vibrations are taken on a rigid slab, so by the reduced mass the stretch of a bond to one of its N, other than H's, can be a quarter or more too low. The film is taken to be this form of the crystal, though it may grow in another, or be amorphous.", "method": "Plane-wave PAW DFT in our DFT code. rev-vdW-DF2 made the structures and vibrations, from starts that learned potentials proposed, and r²SCAN+rVV10, optB88-vdW and RPBE are single points on those structures. optB88-vdW is close kin to rev-vdW-DF2, so their agreement shows little, and RPBE has no dispersion, so it binds large fragments too weakly. A star marks what is adsorbed. Each fragment is alone in its cell on a clean face, where a film that grows is crowded and rough. Energies are electronic, with no zero-point energy unless they say so. The slab is Mo108N54, with its lowest 108 atoms held, in a cell of 1.62 nm² by 30 Å, with a dipole correction. Its k-mesh is 2×2 shifted for structures and 2×2 shifted for energies, which are extrapolated from a Gaussian smearing of 0.2 eV. Each energy had a search for lower electronic states. rev-vdW-DF2's also tested for a magnet, and the other methods have spin only where it found one. Wavenumbers are with the slab held still, so by the reduced mass the stretch of a bond to one of its atoms is too low, by up to about half where that atom is much the lighter. Reactants and products are each at their lowest found, and apart, from runs that aren't among those timed here. Atoms count as bonded within 1.22 times the sum of their covalent radii plus 0.1 Å, and hollows of different stacking aren't told apart.", "search": "The learned potential PET-MAD began 18 scans and 40 guesses with the bonds half made, and refined the lowest, which it also tried at 24 other places. Another learned potential climbed from 32 copies of the lowest tops. DFT tried 3 of the lowest paths, and a lower one may exist. Moves between sites and conformers are taken to be faster than the step. One calculator jumped between all these structures, which is the likely cause of any warning on its trajectory's energy.", "known_errors": ["Against 15 barriers of small molecules on Ru, Rh, Ir and NiAl, derived from measurements (three are those of functionals that match molecular beams, one of them RPBE), the mean absolute error was 0.41 eV (46% of the mean size) in rev-vdW-DF2, 0.50 (55%) in r²SCAN+rVV10, 0.35 (39%) in optB88-vdW and 0.16 (18%) in RPBE. On average rev-vdW-DF2 put the 7 from the gas 0.56 eV (77%) too low, the 5 splittings on the surface 0.29 eV (31%) too low and the 3 recombinations 0.28 eV (22%) too high. In rev-vdW-DF2, 29 differences between them of over 0.2 eV (0.87 on average) were 58% off, and 86% had the right sign. So rev-vdW-DF2 missed our pass mark (0.2 eV and 25%, with differences under 50% off and 85% right in sign). RPBE met it. Trends between faces are barely tested. No measured case had a halogen, a precursor or a large ligand, or was on Mo or a silicide.", "In all 26 whole reactions that were checked against tabulated enthalpies (of metal halides, carbonyls and RuO₄), all four methods put the way from the gaseous precursor to the film too far uphill, by a mean 1.6 to 1.9 eV a molecule (47% to 57% of the mean size). Their spread doesn't show this error, and how it's shared among the steps is unknown.", "A random 162 steps were searched again on PET-MAD alone, about three times as hard and from another seed. In rev-vdW-DF2 its top was over 0.1 eV lower (about 14% of a typical barrier) in 24, and that much higher in 11. Only 10 of the lower ones were converged saddles that lead to the products, and those were at most 0.5 eV lower.", "As a test of the program alone, VASP made r²SCAN+rVV10 single points on the same structures for 1099 steps of smaller fragments without spin. Its barriers differed from our DFT code's by a mean 0.004 eV (0.6% of their mean size), and by at most 0.03."], "outcome": "On the lowest proposed path DFT couldn't converge this step's saddle, so the barrier is only an estimate, which may be too high or too low. The top is no stationary point: DFT relaxed it with its reacting coordinates held where PET-MAD's path was highest, and with springs on any other bond within the adsorbate that was about to part. Its distances from the slab were held too, as a first relaxation slid away from that point or was otherwise unsound. ", "reaction_energy_eV": {"rev-vdW-DF2": -0.68, "r²SCAN+rVV10": -0.72, "optB88-vdW": -0.58, "RPBE": -0.16, "range": "0.56 eV, 105% of their mean size (0.14 eV without RPBE)", "signs": "agree"}, "in_rev-vdW-DF2": {"apart": {"Mo(NH3)P(PF3)4*": "F to 1 Mo (×2); P to 4 Mo", "MoP(PF3)4*": "Mo to 3 Mo and 1 N; F to 1 Mo (×2); P to 4 Mo", "NH3*": "N to 1 Mo"}, "at_the_top": {"bonds_to_the_slab_Å": {"Mo1–Mo(s)": [3.19], "F4–Mo(s)": [2.28], "F16–Mo(s)": [2.5], "F17–Mo(s)": [2.25], "P22–Mo(s)": [2.48, 2.49, 2.49, 2.52]}, "own_bonds_Å": {"Mo1–P3": 2.23, "F2–P3": 1.61, "P3–F4": 1.71, "P3–F5": 1.59, "Mo1–P7": 2.33, "F6–P7": 1.64, "P7–F8": 1.58, "P7–F9": 1.58, "Mo1–P11": 2.28, "F10–P11": 1.59, "P11–F12": 1.58, "P11–F13": 1.6, "Mo1–P15": 2.32, "F14–P15": 1.58, "P15–F16": 1.66, "P15–F17": 1.7, "Mo1–P22": 2.47}, "bader_charge_e": -1.56, "bader_charges_e": {"Mo1": 0.6, "F2": -0.82, "P3": 1.95, "F4": -0.8, "F5": -0.79, "F6": -0.83, "P7": 2.16, "F8": -0.8, "F9": -0.79, "F10": -0.79, "P11": 2.17, "F12": -0.79, "F13": -0.8, "F14": -0.79, "P15": 1.97, "F16": -0.81, "F17": -0.8, "N18": -1.02, "P22": -0.81}, "work_function_eV": {"clean": 4.16, "with_it": 4.91}, "d_band_centre_of_the_bonded_atoms_when_clean_eV": -0.32, "largest_move_of_a_slab_atom_Å": 0.17, "wavenumbers_cm-1": "151i 30i 15 24 32 41 51 52 62 66 77 84 88 96 105 112 130 137 160 167 189 191 195 206 207 209 218 220 225 238 245 288 305 307 316 331 340 353 356 363 367 383 387 402 473 483 486 499 505 518 583 650 732 770 786 787 802 814 831 861 1037 1588 1603 3309 3433 3458", "structure_Å": "Mo1 0.00 0.00 2.96; F2 3.41 0.22 2.59; P3 2.02 0.93 3.00; F4 2.37 2.30 2.03; F5 2.62 1.68 4.27; F6 -1.37 3.14 2.27; P7 -1.04 2.03 3.43; F8 -2.51 2.03 4.02; F9 -0.41 3.08 4.43; F10 -0.32 0.82 6.25; P11 -0.16 -0.37 5.21; F12 0.92 -1.16 6.05; F13 -1.43 -1.20 5.70; F14 1.54 -2.89 4.03; P15 0.97 -2.10 2.78; F16 0.40 -3.50 2.09; F17 2.45 -2.26 1.97; N18 -2.36 -2.61 3.11; H19 -2.25 -2.71 4.12; H20 -2.64 -3.53 2.75; H21 -3.14 -1.97 2.96; P22 -1.71 0.19 1.19; Mo(s) 0.37 0.21 -0.19; Mo(s) 2.58 2.34 -0.24; Mo(s) 0.43 -4.01 -0.35; Mo(s) 2.62 -1.93 -0.25; Mo(s) -3.74 0.22 -0.25; Mo(s) -1.74 -1.84 -0.24; Mo(s) -1.74 2.27 -0.24"}}, "notes": ["Whatever has over nine atoms other than H is in a wider cell than the rest. Each energy is taken against its own cell's clean slab."], "doubts": ["Some of these results are doubtful; see the notes after them."], "notes_on_the_results": {"doubts": ["MoP(PF3)4* has a pose 0.79 eV lower in rev-vdW-DF2 that counts as broken, though its Mo–P distance is only 3.36 Å, so its energy depends on where a bond is taken to end.", "NH3* had the program's warning on its electronic state: density in vacuum."]}, "run_times": ["a search for a fragment's poses with the learned potential PET-MAD (184 atoms): 2,715 s on 16 vCPUs (Intel Xeon).", "a search for a step's saddles with the learned potential PET-MAD (184 atoms): 3,995 s on 16 vCPUs (Intel Xeon).", "rev-vdW-DF2 search for a saddle and its ends in our DFT code, with the learned potential PET-MAD choosing the steps, 3 runs (184 atoms): 1,297 to 26,965 s each on 16 vCPUs (AMD EPYC, Intel Xeon).", "rev-vdW-DF2 relaxation of a slab in our DFT code (162 atoms): 446 s on 16 vCPUs (Intel Xeon).", "rev-vdW-DF2 single point on a slab in our DFT code, with a search for lower electronic states, 3 runs (162 to 184 atoms): 199 to 986 s each on 16 vCPUs (AMD EPYC, Intel Xeon).", "r²SCAN+rVV10 single point on a slab in our DFT code, with a search for lower electronic states, 2 runs (162 to 184 atoms): 519 to 668 s each on 16 vCPUs (Intel Xeon).", "optB88-vdW single point on a slab in our DFT code, with a search for lower electronic states, 2 runs (162 to 184 atoms): 121 to 180 s each on 16 vCPUs (AMD EPYC, Intel Xeon).", "RPBE single point on a slab in our DFT code, with a search for lower electronic states, 2 runs (162 to 184 atoms): 101 to 153 s each on 16 vCPUs (Intel Xeon).", "searches for saddles and their ends with a learned potential, and not DFT (184 atoms): 54 s on one shared H100.", "rev-vdW-DF2 relaxation of a held top in our DFT code, with the learned potential PET-MAD choosing the steps (184 atoms): 454 s on 16 vCPUs (Intel Xeon).", "rev-vdW-DF2 force constants of an adsorbate by finite differences in our DFT code, 4 runs (184 atoms): 2,141 to 3,203 s each on 16 vCPUs (Intel Xeon)."]}